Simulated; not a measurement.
{"step": "SiH2I2* → SiHI2* + H*", "face": "ScSi(010)", "about": "Part of a network of reactions for the thermal atomic layer deposition of ScSi on itself. The slab was cut from the crystal at rev-vdW-DF2's lattice (a = 3.975, b = 9.870, c = 3.658 Å), and is 7.6 Å thick, with its lowest 50% of atoms held and Sc and Si outermost. In rev-vdW-DF2 it had the lowest surface energy of 26 endings of 9 low-index faces that aren't polar, each in its smallest cell, at chemical potentials midway between those of the film's equilibria with its two neighbouring solids. In rev-vdW-DF2's tests of this slab with Cl, CO and an adatom, a finer k-mesh than the energies' moved an energy of adsorption by up to 0.01 eV (0.6%), a wider cell (where the site was the same) by 0.007 eV (0.3%), and more held layers by 0.02 eV (1.1%), where the percentages are of those energies' mean size. Its low work function can bring the program's warning of density in the vacuum, but 7.5 Å more vacuum moved the energies of HN(CH₃)₂, CH₃ and Br by at most 0.001 eV (0.1% of their binding).", "method": "Plane-wave PAW DFT in our DFT code. rev-vdW-DF2 made the structures and vibrations, from starts that learned potentials proposed, and r²SCAN+rVV10, optB88-vdW and RPBE are single points on those structures. optB88-vdW is close kin to rev-vdW-DF2, so their agreement shows little, and RPBE has no dispersion, so it binds large fragments too weakly. A star marks what is adsorbed. Each fragment is alone in its cell on a clean face, where a film that grows is crowded and rough. Energies are electronic, with no zero-point energy unless they say so. The slab is Sc32Si32, with its lowest 32 atoms held, in a cell of 1.16 nm² by 25 Å, with a dipole correction. Its k-mesh is 2×2 shifted for structures and 3×3 for energies, which are extrapolated from a Gaussian smearing of 0.2 eV. Each energy had a search for lower electronic states. rev-vdW-DF2's also tested for a magnet, and the other methods have spin only where it found one. Wavenumbers are with the slab held still, so by the reduced mass the stretch of a bond to one of its atoms is too low, by up to about half where that atom is much the lighter. Reactants and products are each at their lowest found, and apart, from runs that aren't among those timed here. For a metal complex that any cycle doses, a whole silane, H2, O2, O3 and N2O, that is only among the forms in which it lands from the gas. Free molecules and solids were relaxed in rev-vdW-DF2 too, in cells and meshes of their own, and each method has one cutoff for them and the slab. Atoms count as bonded within 1.22 times the sum of their covalent radii plus 0.1 Å, and hollows of different stacking aren't told apart.", "search": "The learned potential PET-MAD began 18 scans and 40 guesses with the bonds half made, and refined the lowest, which it also tried at 24 other places. Another learned potential climbed from 32 copies of the lowest tops. DFT tried 1 of the lowest paths, and a lower one may exist. Moves between sites and conformers are taken to be faster than the step. One calculator jumped between all these structures, which is the likely cause of any warning on its trajectory's energy.", "known_errors": ["Against 15 barriers of small molecules on Ru, Rh, Ir and NiAl, derived from measurements (three are those of functionals that match molecular beams, one of them RPBE), the mean absolute error was 0.41 eV (46% of the mean size) in rev-vdW-DF2, 0.50 (55%) in r²SCAN+rVV10, 0.35 (39%) in optB88-vdW and 0.16 (18%) in RPBE. On average rev-vdW-DF2 put the 7 from the gas 0.56 eV (77%) too low, the 5 splittings on the surface 0.29 eV (31%) too low and the 3 recombinations 0.28 eV (22%) too high. In rev-vdW-DF2, 29 differences between them of over 0.2 eV (0.87 on average) were 58% off, and 86% had the right sign. So rev-vdW-DF2 missed our pass mark (0.2 eV and 25%, with differences under 50% off and 85% right in sign). RPBE met it. Trends between faces are barely tested. No measured case had a halogen, a precursor or a large ligand, or was on Mo or a silicide.", "A random 162 steps were searched again on PET-MAD alone, about three times as hard and from another seed. In rev-vdW-DF2 its top was over 0.1 eV lower (about 14% of a typical barrier) in 24, and that much higher in 11. Only 10 of the lower ones were converged saddles that lead to the products, and those were at most 0.5 eV lower.", "As a test of the program alone, VASP made r²SCAN+rVV10 single points on the same structures for 1099 steps of smaller fragments without spin. Its barriers differed from our DFT code's by a mean 0.004 eV (0.6% of their mean size), and by at most 0.03."], "outcome": "The top is a saddle that was converged on DFT's forces, with a negative curvature along its mode. DFT relaxations from its two sides gave the structures before and after it. Those could stop at 0.05 eV/Å, so either may be a shelf and no true minimum.", "top_above_the_reactants_eV": {"rev-vdW-DF2": 0.31, "r²SCAN+rVV10": 0.39, "optB88-vdW": 0.39, "RPBE": 0.48, "range": "0.17 eV, 43% of their mean size (0.08 eV without RPBE)"}, "top_above_the_free_molecule_eV": {"rev-vdW-DF2": -2.92, "r²SCAN+rVV10": -2.92, "optB88-vdW": -3.04, "RPBE": -1.77, "range": "1.27 eV, 48% of their mean size (0.12 eV without RPBE)", "signs": "agree"}, "reaction_energy_eV": {"rev-vdW-DF2": 0.28, "r²SCAN+rVV10": 0.33, "optB88-vdW": 0.34, "RPBE": 0.37, "range": "0.09 eV, 27% of their mean size (0.06 eV without RPBE)", "signs": "agree"}, "rates": {"about": "By transition-state theory, at kT/h over the highest in free energy of the top and the two sides, with no tunnelling, diffusion or count of equivalent paths. Where two fragments meet, a constant is per site, and is to be multiplied by both coverages. The adsorbate's atoms vibrate harmonically on a rigid slab, with imaginary modes and those under 50 cm⁻¹ raised to that, which understates the entropy of what is loosely bound.", "°C": [200, 300, 400], "forward": {"rev-vdW-DF2_zero_point_change_to_the_top_eV": -0.09, "rev-vdW-DF2_prefactor_over_the_top_at_300_°C_per_s": "7.2e+12", "log10_rate_constant_per_s": {"rev-vdW-DF2": [10.5, 11.0, 11.3], "r²SCAN+rVV10": [9.7, 10.3, 10.7], "optB88-vdW": [9.7, 10.3, 10.7], "RPBE": [8.7, 9.5, 10.1], "range": [1.8, 1.5, 1.2], "range_without_RPBE": [0.8, 0.7, 0.6]}}, "backward": {"rev-vdW-DF2_zero_point_change_to_the_top_eV": -0.04, "rev-vdW-DF2_prefactor_over_the_top_at_300_°C_per_s": "8.1e+12", "log10_rate_constant_per_s": {"rev-vdW-DF2": [13.0, 13.1, 13.1], "r²SCAN+rVV10": [12.7, 12.8, 12.8], "optB88-vdW": [12.8, 12.8, 12.9], "RPBE": [12.2, 12.3, 12.5], "range": [0.8, 0.8, 0.6], "range_without_RPBE": [0.3, 0.3, 0.3]}}, "from_the_gas": {"about": "Of an ideal gas that is trapped at every collision, and then either leaves or takes this step, on 15 sites a nm².", "collisions_per_site_and_s_at_10_Pa": [4800.0, 4400.0, 4000.0], "log10_chance_per_collision": {"rev-vdW-DF2": [0.0, 0.0, 0.0], "r²SCAN+rVV10": [0.0, 0.0, 0.0], "optB88-vdW": [0.0, 0.0, 0.0], "RPBE": [0.0, 0.0, 0.0], "range": [0.0, 0.0, 0.0], "range_without_RPBE": [0.0, 0.0, 0.0]}}}, "in_rev-vdW-DF2": {"apart": {"SiH2I2*": "I to 1 Sc (×2); Si to 1 Sc; H to 1 Sc (×2)", "H*": "H to 2 Sc", "SiHI2*": "I to 1 Sc; Si to 1 Sc; I to 2 Sc"}, "along_the_path": {"before": {"eV_against_the_top_on_the_structures_mesh": -0.54, "parting_Si2–H3_Å": 1.58, "bonded": "I to 2 Sc (×2); Si to 2 Sc; H to 1 Sc"}, "top": {"eV_against_the_top_on_the_structures_mesh": 0.0, "parting_Si2–H3_Å": 2.31, "bonded": "I to 2 Sc (×2); Si to 2 Sc; H to 1 Sc"}, "after": {"eV_against_the_top_on_the_structures_mesh": -0.21, "parting_Si2–H3_Å": 3.41, "bonded": "I to 2 Sc (×2); Si to 2 Sc; H to 2 Sc"}}, "at_the_top": {"bonds_to_the_slab_Å": {"I1–Sc(s)": [2.85, 3.38], "Si2–Sc(s)": [2.75, 2.86], "H3–Sc(s)": [2.02], "I5–Sc(s)": [2.99, 3.15]}, "own_bonds_Å": {"I1–Si2": 3.05, "Si2–H4": 1.51, "Si2–I5": 2.84}, "bader_charge_e": -1.78, "bader_charges_e": {"I1": -0.59, "Si2": 0.56, "H3": -0.54, "H4": -0.65, "I5": -0.56}, "work_function_eV": {"clean": 2.93, "with_it": 4.05}, "d_band_centre_of_the_bonded_atoms_when_clean_eV": 1.38, "largest_move_of_a_slab_atom_Å": 0.26, "wavenumbers_cm-1": "623i 26 36 41 77 88 100 122 179 202 474 596 691 1057 2046", "structure_Å": "I1 0.00 0.00 2.68; Si2 0.12 3.02 2.24; H3 -2.07 3.09 1.53; H4 -0.44 2.98 3.64; I5 0.09 5.84 2.61; Sc(s) 1.53 1.77 0.24; Sc(s) -0.83 -0.89 0.10; Sc(s) -1.33 4.40 0.19; Sc(s) 1.13 7.10 0.11"}}, "doubts": ["Some of these results are doubtful; see the notes after them."], "notes_on_the_results": {"doubts": ["The minimum just after the top lies 0.20 eV below the products apart, so the way back from there is that much higher.", "On PET-MAD the molecule broke as it landed in 79 of 112 tries, so it probably also has a faster way to split than this one."]}, "run_times": ["a search for a fragment's poses with the learned potential PET-MAD (69 atoms): 514 s on 16 vCPUs (Intel Xeon).", "a search for a step's saddles with the learned potential PET-MAD (69 atoms): 1,510 s on 16 vCPUs (AMD EPYC).", "rev-vdW-DF2 search for a saddle and its ends in our DFT code, with the learned potential PET-MAD choosing the steps (69 atoms): 386 s on 16 vCPUs (Intel Xeon).", "rev-vdW-DF2 relaxation of a slab in our DFT code (64 atoms): 66 s on 16 vCPUs (Intel Xeon).", "rev-vdW-DF2 single point on a slab in our DFT code, with a search for lower electronic states, 3 runs (64 to 69 atoms): 26 to 695 s each on 16 vCPUs (AMD EPYC, Intel Xeon).", "r²SCAN+rVV10 single point on a slab in our DFT code, with a search for lower electronic states, 2 runs (64 to 69 atoms): 90 to 99 s each on 16 vCPUs (AMD EPYC).", "optB88-vdW single point on a slab in our DFT code, with a search for lower electronic states, 2 runs (64 to 69 atoms): 34 to 62 s each on 16 vCPUs (AMD EPYC).", "RPBE single point on a slab in our DFT code, with a search for lower electronic states, 2 runs (64 to 69 atoms): 44 to 48 s each on 16 vCPUs (Intel Xeon).", "searches for saddles and their ends with a learned potential, and not DFT (69 atoms): 21 s on one shared H100.", "rev-vdW-DF2 force constants of an adsorbate by finite differences in our DFT code (69 atoms): 323 s on 16 vCPUs (AMD EPYC)."]}